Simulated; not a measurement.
{"material": "amorphous Hf₀.₆Si₀.₄O₂ on monolayer WSe₂", "family": "amorphous insulators on monolayer channels", "design": {"channel": "WSe2", "host": "Hf", "guest": "Si", "share": 0.4, "nitrogen": 0}, "what": "band alignment of amorphous Hf₀.₆Si₀.₄O₂ and monolayer WSe₂, as the mean of 16 stacks", "method": "A stack is periodic, with one perfect trigonal prismatic sheet of 12 formula units between the two faces of a film of the insulator. The film was melted and quenched alone by the learned potential PET-MAD, with every mass set to 25 u, and four hydrogens on each face, which extra anions balance (two H₂O in an oxide). Restraints kept it within 21 Å, the anions apart, and each hydrogen on an anion near its face. That potential, with D3's dispersion, laid the sheet on the film and set the stack's height. Then r²SCAN+rVV10 relaxed its atoms for up to about eight steps at Γ, and r²SCAN at one other k-point lined up the sheet and the film's middle by the potentials at their atoms. The insulator's edges are medians over 6 cells of the glass alone, which PET-MAD quenched and r²SCAN relaxed. They are from PBE0 with 1/ε∞ of exact exchange, in one snapshot of PET-MAD's zero-point and 300 K vibrations. The sheet is cut from the 2H crystal, as r²SCAN+rVV10 relaxes that. Its edges are the free sheet's in HSE06, each moved as spin–orbit coupling moves r²SCAN's. The code is our DFT code, but for the crystal, the spin–orbit shifts and the glass's ε∞, which are VASP's. The optical permittivity is from r²SCAN in VASP.", "check_against_measurements": {"summary": "This method failed its check, against 20 barriers for holes by photoemission on MoS₂ and WS₂ of one or more layers. A change of insulator was 1.31 eV off (root mean square), where 0.5 was allowed and predicting no change gives 1.28. The values were 1.0 eV off, and the worst, one each of TiO₂ and ZnO, 2.5 eV. Three changes of channel on silica were 0.95 eV off, against 0.57. Six conduction edges by internal photoemission were from 0.4 eV too low to 1.4 eV too high. These figures are from before hydrogen was tethered to the anions in the melt. The channel's gap, which the barrier for electrons subtracts, is unchecked, as are the density, the permittivity and the bonds.", "properties": {}}, "caveats": ["The barriers rest on the dipoles of the film's faces, which the potential and the assumed amount of hydrogen set, and the standard errors leave that out. The potential feels no long-range field, and nothing keeps a film unpolarised. So a stack's barriers are for the film's middle, between faces whose own can differ by 2 eV. An insulator that is grown on a sheet may meet it quite differently, and its screening of the sheet's gap isn't included.", "A stack has a gap if r²SCAN gives it over 0.3 eV at its one k-point. The others are averaged in, and the mean is unsound if they are the majority.", "By our own rule, a cell is partly crystallised if its cations' strongest Bragg peak is over half a perfect crystal's. Glassy ones have 0.15 to 0.4 of it, and some lie between.", "The hybrid's gaps of these glasses can miss those of real films by about 2 eV either way. Silica's is 9.9 eV against a measured 8.9 (Afanas'ev and Stesmans, 2000).", "The quick quench leaves defects in some films, such as molecules of water, or silicon with under four anions."], "percent_of_stacks_with_a_gap": 100.0, "channel_gap_ev": 1.763, "values": {"electron_barrier_ev": 1.664, "hole_barrier_ev": 3.944, "insulator_gap_ev": 7.37, "density_g_cm3": 5.675, "optical_permittivity": 3.046}, "standard_errors_of_sampling": {"electron_barrier_ev": 0.105, "hole_barrier_ev": 0.066, "insulator_gap_ev": 0.101, "density_g_cm3": 0.125, "optical_permittivity": 0.05}, "standard_deviation_between_stacks_ev": 0.226, "with_the_glass_edges_from": {"r2scan": {"electron_barrier_ev": 0.72, "hole_barrier_ev": 2.427}, "hse06": {"electron_barrier_ev": 1.08, "hole_barrier_ev": 3.204}, "dielectric_dependent_pbe0_at_rest": {"electron_barrier_ev": 1.713, "hole_barrier_ev": 4.122}}, "partly_crystallised_but_counted_with_the_rest": {"stacks": "0 of 16", "cells_of_the_glass": "0 of 6"}, "estimate_for_four_sheets": {"how": "No such stack was calculated. Four free sheets' edges are placed by the potentials at their outermost sheet's atoms, in the monolayer's line-up. They are from a 6×6 k-mesh, which can widen the gap by about 0.1 eV.", "electron_barrier_ev": 1.78, "hole_barrier_ev": 4.001, "channel_gap_ev": 1.59}, "definitions": "The barrier for holes is the channel's valence edge less the insulator's, and that for electrons is the insulator's conduction edge less the channel's. By our own rule, the glass's valence edge passes over one filled level for every 20 anions, which in oxides usually puts it 0.2 to 0.7 eV under the highest, and with nitrogen can put it further. Its conduction edge passes over up to as many empty levels that are spread over fewer than ten atoms.", "run_times": ["r²SCAN and HSE06 on the channel in our DFT code, 2 runs (3 to 12 atoms): 24 to 45 s each on 16 vCPUs (AMD EPYC, Intel Xeon).", "melt, quench and vibrations of the glass with PET-MAD, 6 runs (105 atoms): 1,187 to 1,259 s each on 4 vCPUs (Intel Xeon).", "r²SCAN relaxation of the glass in our DFT code, 6 runs (105 atoms): 178 to 429 s each on 16 vCPUs (AMD EPYC, Intel Xeon).", "levels of the glass in our DFT code, once with HSE06 and twice with dielectric-dependent PBE0, 6 runs (105 atoms): 356 to 573 s each on 16 vCPUs (AMD EPYC, Intel Xeon).", "melt and quench of the film with PET-MAD, 16 runs (138 atoms): 2,014 to 2,903 s each on 4 vCPUs (AMD EPYC).", "relaxation of the sheet on the film with PET-MAD and D3, 16 runs (174 atoms): 457 to 804 s each on 4 vCPUs (AMD EPYC).", "r²SCAN+rVV10 relaxation of the stack in our DFT code, 16 runs (174 atoms): 129 to 276 s each on 16 vCPUs (AMD EPYC, Intel Xeon)."]}